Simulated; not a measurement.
{"formula": "Ba4SbBr3", "space_group": "P2/c", "property": "electric field gradients and quadrupole couplings", "method": {"name": "r²SCAN+rVV10", "program": "dft", "known_error": "In our tests on 74 crystals, 83 quadrupole couplings of various elements lay typically 10% from the measured ones, and within 25% four times in five, though small ones can be far off."}, "notes": ["The gradients are for atoms at rest. Vzz is the tensor's principal value of largest size. A coupling is the size of eQVzz/h, for the isotope's tabulated quadrupole moment Q (Stone, IAEA, INDC(NDS)-0833, 2021). A site's number counts its element's sites in the structure's order.", "Spin–orbit coupling is left out, which can move the gradients at and beside Sb. In our tests it moved some heavy elements' by next to nothing, and Bi's in Bi₂Se₃ by over half."], "caution": "Some of these results are doubtful; see the notes after them.", "structure": {"cell": {"a": 8.161, "b": 9.51, "c": 8.303, "beta": 109.64}, "sites": [["Ba", "4g", 0.2458, 0.1226, 0.4979], ["Ba", "4g", 0.2518, 0.3785, 1.0012], ["Sb", "2e", 0, 0.8662, 0.25], ["Br", "2e", 0, 0.3762, 0.25], ["Br", "2f", 0.5, 0.126, 0.25], ["Br", "2f", 0.5, 0.6283, 0.25]], "relaxed_in": "r²SCAN+rVV10", "starting_structure": "a calculated one from the Alexandria database"}, "values": {"sites": {"Ba1": {"Vzz_1e21_V_per_m2": 7.73, "asymmetry": 0.52, "isotope": "137Ba", "quadrupole_coupling_size_MHz": 44.1, "highest_NQR_line_MHz": 23.0}, "Ba2": {"Vzz_1e21_V_per_m2": -8.21, "asymmetry": 0.12, "isotope": "137Ba", "quadrupole_coupling_size_MHz": 46.9, "highest_NQR_line_MHz": 23.5}, "Sb": {"Vzz_1e21_V_per_m2": -2.13, "asymmetry": 0.61, "isotope": "121Sb", "quadrupole_coupling_size_MHz": 28.0, "highest_NQR_line_MHz": 7.89}, "Br1": {"Vzz_1e21_V_per_m2": 2.42, "asymmetry": 0.92, "Vzz_axis": "at 58° to its shortest bond (to Ba)", "isotope": "79Br", "quadrupole_coupling_size_MHz": 18.0, "highest_NQR_line_MHz": 10.2}, "Br2": {"Vzz_1e21_V_per_m2": -2.68, "asymmetry": 0.82, "Vzz_axis": "at 58° to its shortest bond (to Ba)", "isotope": "79Br", "quadrupole_coupling_size_MHz": 20.0, "highest_NQR_line_MHz": 11.1}, "Br3": {"Vzz_1e21_V_per_m2": 2.31, "asymmetry": 0.62, "Vzz_axis": "along c", "isotope": "79Br", "quadrupole_coupling_size_MHz": 17.2, "highest_NQR_line_MHz": 9.16}}}, "ground_state": {"method": "r²SCAN+rVV10", "program": "dft", "energy_above_hull_meV_per_atom": 29, "magnetic_order": "none"}, "notes_on_the_results": {"notes": ["By Löwdin's projections, Br1's p orbital along the axis of Vzz holds 1.77 electrons, and the two across it 1.78 each on average; Br2's p orbital along the axis of Vzz holds 1.79 electrons, and the two across it 1.78 each on average; Br3's p orbital along the axis of Vzz holds 1.77 electrons, and the two across it 1.78 each on average. These counts move charge from anions to cations, so they compare only between sites with like neighbours, and to about 0.03 electron. In our tests an imbalance of under 0.2 electron followed the gradient poorly.", "At Ba1, Ba2 and Sb, a coarser mesh of k-points may change the gradient by up to a quarter, or by 0.04 × 10²¹ V/m² where it is small.", "Where the asymmetry is near 1, Vzz's sign and axis say little."]}, "run_times": {"this_property": ["r²SCAN+rVV10 single point with electric field gradients, 2 runs (16 atoms): 23 s (144 k-points) and 57 s (320 k-points) on 16 vCPUs (Intel Xeon).", "r²SCAN+rVV10 single point (16 atoms, 144 k-points): 51 s on 16 vCPUs (Intel Xeon).", "Together these used 35 vCPU-minutes."]}}